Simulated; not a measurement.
{"formula": "Au4Ga", "space_group": "Cmmm", "property": "relaxed structure and formation energy", "method": {"name": "r²SCAN", "program": "dft", "known_error": "On alloys and other crystals with few anions or none in our tests, it missed measured formation enthalpies by 0.05 eV per atom and volumes by 1.5% on average. Its competing phases and elements may have used any of our builds. Put on one zero, their energies agreed within 0.13 meV per atom in nine of ten, but about one magnetic run in fifty ended in another state."}, "notes": ["A learned potential took the relaxation's first steps, and DFT finished it. No distortion of lower symmetry was looked for, except any that an order of spins or orbitals brings, so the crystal may be unstable against one.", "The values with spin–orbit coupling rest on a further run, with no atom moved. All the others leave it out.", "The hull is built from a list of measured and predicted phases of these elements, in the same method. Most of those were relaxed by a learned potential and then loosely by DFT, which in a few left the potential's cell as it was.", "In our tests the cohesive energies of 22 transition metals missed by 0.4 eV per atom on average, and a compound carries its elements' errors in proportion.", "The states at the Fermi level are averaged over about 0.1 eV.", "A label such as Au1 counts that element's sites, in the structure's order.", "The formation energy is relative to fcc Au and α-Ga."], "structure": {"cell": {"a": 3.955, "b": 11.735, "c": 3.969}, "sites": [["Au", "4i", 0, 0.3475, 0], ["Au", "4j", 0, 0.1476, 0.5], ["Ga", "2a", 0, 0, 0]], "relaxed_in": "r²SCAN", "before_relaxation": {"source": "a calculated one from the Alexandria database", "space_group": "Cmmm", "cell": {"a": 4.056, "b": 11.097, "c": 4.213}, "sites": [["Au", "4i", 0, 0.3444, 0], ["Au", "4j", 0, 0.1446, 0.5], ["Ga", "2a", 0, 0, 0]]}}, "values": {"formation_energy_eV_per_atom": -0.071, "energy_above_hull_meV_per_atom": 23, "cohesive_energy_eV_per_atom": 3.38, "band_gap_eV": 0.0, "states_at_fermi_level_per_eV_per_atom": 0.32, "unenhanced_sommerfeld_coefficient_mJ_per_K2_per_mol_of_atoms": 0.76, "density_g_per_cm3": 15.46, "volume_Å3_per_atom": 18.42, "magnetic_order": "none", "formation_energy_with_spin_orbit_eV_per_atom": -0.072, "band_gap_with_spin_orbit_eV": 0.0, "states_at_fermi_level_with_spin_orbit_per_eV_per_atom": 0.32, "dimensions_of_bonding": 3, "is_polar": false, "nearest_neighbours_Å": {"Au–Ga": 2.63}, "neighbours": {"Au1": "2 Ga at 2.67 Å and 8 Au (4 at 2.80, 2 at 3.03 and 2 at 3.07 Å)", "Au2": "2 Ga at 2.63 Å and 8 Au (4 at 2.80, 2 at 3.07 and 2 at 3.11 Å)", "Ga": "8 Au (4 at 2.63 and 4 at 2.67 Å) [distorted cube]"}, "shortest_distances_of_other_pairs_Å": {"Ga–Ga": 3.95}, "lowest_mixture_of_other_formulas": [{"formula": "Au3Ga2", "space_group": "Pnma", "share_of_atoms": 0.5, "formation_energy_eV_per_atom": -0.187, "structure_is_from": "Alexandria"}, {"formula": "Au", "share_of_atoms": 0.5}], "energy_above_that_mixture_meV_per_atom": 23}, "notes_on_the_results": {"notes": ["Another structure of this formula, one built by analogy with a form of Au₄Al, in space group P2_13, lies 3 meV per atom above the crystal, which counts as a tie, and its volume is about 6% smaller.", "No lower state came from starting with parallel spins."]}, "run_times": {"relaxation_and_ground_state": ["The learned potential PET-MAD, first guess at the structure, which DFT may not use (5 atoms): 11 s on 4 vCPUs (AMD EPYC).", "r²SCAN single point, 5 runs (5 atoms): from 6 s (324 k-points, light settings) to 12 s (972 k-points) on 4 vCPUs (AMD EPYC), summing to 45 s.", "r²SCAN relaxation (5 atoms, 400 k-points, 10 steps): 28 s on 4 vCPUs (AMD EPYC).", "r²SCAN relaxation (5 atoms, 972 k-points, 6 steps): 12 s on 16 vCPUs (AMD EPYC).", "r²SCAN single point with band energies (5 atoms, 480 k-points, bands at 358 k-points): 14 s on 4 vCPUs (AMD EPYC).", "r²SCAN single point with density of states (5 atoms, 300 k-points, 2,400-point k-mesh for the density of states): 12 s on 4 vCPUs (AMD EPYC).", "r²SCAN+SOC single point with density of states (5 atoms, 300 k-points, 2,400-point k-mesh for the density of states): 24 s on 16 vCPUs (AMD EPYC).", "Together these used 17 vCPU-minutes."]}}